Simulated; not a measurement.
{"formula": "Cd4SeS3", "space_group": "Pmn2_1", "property": "point defect", "of": {"defect": "S on Cd's site", "site": ["Cd", "2a", 0, 0.8217, 0.4838]}, "method": {"name": "HSE06 supercell at one k-point, with the atoms held where r²SCAN+rVV10 left them after a search in PBEsol, and corrected for its size", "program": "VASP 6.6.1, with our DFT code for the band gap and the permittivities, and pydefect 0.10.1 for the correction"}, "notes": ["Charges from +4 to −2 were calculated, in a supercell of 48 atoms whose images lie 9.9 Å apart. There, at one mean-value k-point, away from Γ, VASP relaxed 29 defect structures with PBEsol, and then, with r²SCAN+rVV10, the best at each charge that the defect held. A relaxation stops, often at its first step in the second functional, once it is predicted to gain under 4 meV more in the first or 8 meV in the second, and that gain is counted. One that runs out of steps may have up to 50 meV left. The size correction (after Kumagai and Oba) uses a static permittivity of 8.8 to 9.4 by axis. Of three sites it is on the one that is lowest at a charge of +4, by 0.06 and 0.25 eV in PBEsol. Its other charges were started only there, and on another site its levels may differ.", "Only the nearest neighbours are listed, so longer bonds may be left out.", "The remaining notes are on the crystal's structure and ground state.", "The gap in r²SCAN+rVV10 is typically 20 to 30% too narrow, by our tests."], "caution": "Some of these results are doubtful; see the notes after them.", "values": {"host_band_gap_eV": 2.04, "stable_charges": [2, 1, 0, -1, -2], "transition_levels": [{"charges": "+2/+1", "above_valence_band_eV": 0.31, "below_conduction_band_eV": 1.74}, {"charges": "+1/0", "above_valence_band_eV": 0.53, "below_conduction_band_eV": 1.52}, {"charges": "0/-1", "above_valence_band_eV": 1.64, "below_conduction_band_eV": 0.41}, {"charges": "-1/-2", "above_valence_band_eV": 1.86, "below_conduction_band_eV": 0.18}]}, "structure": {"cell": {"a": 8.371, "b": 7.25, "c": 6.812}, "sites": [["Cd", "2a", 0, 0.163, 0], ["Cd", "2a", 0, 0.8217, 0.4838], ["Cd", "4b", 0.2439, 0.6624, 0.9828], ["Se", "2a", 0, 0.1649, 0.6116], ["S", "2a", 0, 0.8295, 0.1113], ["S", "4b", 0.2491, 0.3342, 0.1104]], "relaxed_in": "r²SCAN+rVV10", "starting_structure": "a calculated one from the Alexandria database"}, "ground_state": {"method": "r²SCAN+rVV10", "program": "our DFT code", "energy_above_hull_meV_per_atom": 2, "magnetic_order": "none"}, "notes_on_the_results": {"notes": ["VASP then ran HSE06 on five of the defect's structures and on the perfect cell, with the atoms held. Those are the states that were stable in r²SCAN or might become so, and the hybrid hasn't tested any other charge. The valence-band top is the perfect cell's highest level, moved by r²SCAN's step from its k-point to the true top, and the gap of 2.0 eV is HSE06's by our DFT code.", "As the Fermi level rises through the gap, the defect's charge goes from +2 to +1, then 0, then −1, then −2. (+2/+1) lies 0.31 eV above the valence-band top and 1.74 eV below the conduction-band bottom. (+1/0) lies 0.53 eV above the valence-band top and 1.52 eV below the conduction-band bottom. (0/−1) lies 1.64 eV above the valence-band top and 0.41 eV below the conduction-band bottom. (−1/−2) lies 1.86 eV above the valence-band top and 0.18 eV below the conduction-band bottom.", "Counting from the valence-band top, the study from r²SCAN+rVV10's energies, in the same gap, has (+2/+1) at 0.23 eV; (+1/0) at 0.54 eV; (0/−1) at 1.57 eV; (−1/−2) at 1.78 eV.", "At a charge of +2, it has 2 S at 2.02 to 2.34 Å and 1 Se at 2.48 Å, where Cd had 3 S at 2.54 Å and 1 Se at 2.64 Å (of which 1 S is now 2.77 Å away). At a charge of +1, with one unpaired electron and 80% of the atoms' spin on one Se and one S, it has 3 S at 2.10 to 2.60 Å, where Cd had 3 S at 2.54 Å and 1 Se at 2.64 Å (of which 1 Se is now 3.01 Å away), and lies 0.4 Å off the site. At a charge of 0, it has 3 S at 2.15 to 2.52 Å, where Cd had 3 S at 2.54 Å and 1 Se at 2.64 Å (of which 1 Se is now 3.35 Å away), and lies 0.9 Å off the site. At a charge of −1, with one unpaired electron and 60% of the atoms' spin on one S, it has 1 S at 2.07 Å, where Cd had 3 S at 2.54 Å and 1 Se at 2.64 Å (of which 1 Se is now 3.41 Å away and 2 S are now 2.83 to 2.97 Å away), and lies 1.2 Å off the site. At a charge of −2, it has 1 S at 2.12 Å and 1 Cd at 2.57 Å, where Cd had 3 S at 2.54 Å and 1 Se at 2.64 Å (of which 1 Se is now 3.63 Å away and 2 S are now 3.04 to 3.45 Å away), and lies 1.7 Å off the site, and one S atom has moved 0.9 Å away from the defect's site.", "That near the conduction-band bottom, and at so high a charge, (−1/−2) may not lie in the gap at all, given the error of the correction for the cell's size.", "The charges +1 and −1 are stable by 0.11 eV at most, which is within this method's error, so they may not all be stable."], "on_the_method": {"known_error": "This sort of defect wasn't checked systematically, but donors' levels deeper than 0.1 eV were 0.3 eV from measured ones on average, and anion vacancies' 0.5 eV."}}, "run_times": {"this_property": ["Our DFT code, r²SCAN single point, 2 runs (16 atoms): 15 s (24 k-points) and 40 s (96 k-points) on 4 vCPUs (AMD EPYC).", "Our DFT code, r²SCAN single point with band energies (16 atoms, 24 k-points, bands at 72 k-points): 18 s on 16 vCPUs (AMD EPYC).", "Our DFT code, r²SCAN single point with band energies (16 atoms, 24 k-points, bands at 5 k-points): 21 s on 4 vCPUs (AMD EPYC).", "Our DFT code, HSE06 single point (16 atoms, 36 k-points): 2.8 min on 16 vCPUs (AMD EPYC).", "Our DFT code, r²SCAN single point with band energies (16 atoms, 54 k-points, bands at 4 k-points): 33 s on 4 vCPUs (Intel Xeon Platinum 8259CL).", "Our DFT code, r²SCAN DFPT Γ-point phonons, permittivity and Born charges with their ground state (16 atoms, 36 k-points, 100-point k-mesh for the density and further k-points of its own for the field's response): 7.2 min on 4 vCPUs (Intel Xeon 6975P-C).", "pydefect, finite-size charge corrections, 31 runs: 2 to 4 s each on 4 vCPUs, summing to 69 s.", "Its runs, timed or not, include those on the perfect crystal, and the semilocal search for the defect's structures."]}}